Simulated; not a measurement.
{"formula": "KAuSe", "space_group": "Cmcm", "property": "point defect", "of": {"defect": "Au on K's site"}, "method": {"name": "HSE06 supercell at one k-point, with the atoms held where r²SCAN+rVV10 left them after a search in PBEsol, and corrected for its size", "program": "VASP 6.6.1, with our DFT code for the band gap and the permittivities, and pydefect 0.10.1 for the correction"}, "notes": ["Charges from +2 to −2 were calculated, in a supercell of 48 atoms whose images lie 12.3 Å apart. There, at one mean-value k-point, away from Γ, VASP relaxed 16 defect structures with PBEsol, and then, with r²SCAN+rVV10, the best at each charge that the defect held. A relaxation stops, often at its first step in the second functional, once it is predicted to gain under 4 meV more in the first or 8 meV in the second, and that gain is counted. One that runs out of steps may have up to 50 meV left. The size correction (after Kumagai and Oba) uses a static permittivity of 5.5 to 10.7 by axis.", "Where Au has a partly filled d or f shell, its levels are less sure, since its structures and spins come from semilocal functionals, and a hybrid too can misplace such a shell.", "An electron that might trap itself beside it wasn't sought. Only the nearest neighbours are listed, so longer bonds may be left out.", "The remaining notes are on the crystal's structure and ground state.", "The gap in r²SCAN+rVV10 is typically 20 to 30% too narrow, by our tests.", "With spin–orbit coupling a gap in r²SCAN+rVV10 is usually too narrow, so it needn't be nearer the real one than the gap without."], "caution": "Some of these results are doubtful; see the notes after them.", "values": {"host_band_gap_eV": 2.74, "stable_charges": [0, -2], "transition_levels": [{"charges": "0/-2", "above_valence_band_eV": 2.4, "below_conduction_band_eV": 0.34}]}, "structure": {"cell": {"a": 6.413, "b": 8.099, "c": 6.593}, "sites": [["K", "4c", 0, 0.3641, 0.25], ["Au", "4a", 0, 0, 0], ["Se", "4c", 0, 0.7785, 0.25]], "relaxed_in": "r²SCAN+rVV10", "starting_structure": "a measured one from the Crystallography Open Database"}, "ground_state": {"method": "r²SCAN+rVV10", "program": "our DFT code", "energy_above_hull_meV_per_atom": 0, "magnetic_order": "none"}, "notes_on_the_results": {"notes": ["VASP then ran HSE06 on three of the defect's structures and on the perfect cell, with the atoms held. Those are the states that were stable in r²SCAN or might become so, with any other spin that lay lowest in PBEsol but that neither of the two could hold, and the hybrid hasn't tested any other charge. The valence-band top is the perfect cell's highest level, moved by r²SCAN's step from its k-point to the true top, and the gap of 2.7 eV is HSE06's by our DFT code. These values leave out spin–orbit coupling, which narrows the ground state's gap by 0.12 eV.", "As the Fermi level rises through the gap, the defect's charge goes from 0 to −2. (0/−2) lies 2.40 eV above the valence-band top and 0.34 eV below the conduction-band bottom. It takes more than one electron at once (negative U), and there the charge −1 lies 0.43 eV higher. No positive state was found to be stable in the gap.", "Counting from the valence-band top, the study from r²SCAN+rVV10's energies, in the same gap, has (0/−2) at 2.18 eV.", "At a charge of 0, it has 4 Se at 2.49 to 3.59 Å, 6 Au at 2.95 to 3.79 Å and 2 K at 4.05 Å, where K had 5 Se at 3.28 to 3.49 Å, 6 Au at 3.38 to 3.77 Å and 2 K at 3.96 Å (of which 1 Se is now 4.04 Å away), and lies 0.5 Å off the site, and 2 Se atoms have moved 0.7 to 0.8 Å towards the defect's site. At a charge of −2, it has 5 Au at 2.58 to 3.48 Å, 2 Se at 2.63 to 3.58 Å and 2 K at 3.41 to 3.86 Å, where K had 5 Se at 3.28 to 3.49 Å, 6 Au at 3.38 to 3.77 Å and 2 K at 3.96 Å (of which 1 Au is now 4.37 Å away and 3 Se are now 3.84 to 4.39 Å away), and lies 0.6 Å off the site, and one Au atom has moved 1.6 Å towards the defect's site.", "HSE06 often makes so wide a gap too narrow, by a few tenths of an eV or, in the widest, by over 2 eV, so levels may lie further from one edge or both than is given, and one just inside the true gap may be missed."], "on_the_method": {"known_error": "This sort of defect wasn't checked systematically, but donors' levels deeper than 0.1 eV were 0.3 eV from measured ones on average, and anion vacancies' 0.5 eV."}}, "run_times": {"this_property": ["Our DFT code, r²SCAN single point, 2 runs (6 atoms): 7 s (60 k-points) and 9 s (216 k-points) on 4 vCPUs (AMD EPYC).", "Our DFT code, r²SCAN single point with band energies, 3 runs (6 atoms, 60 k-points): from 7 s (bands at 16 k-points) to 11 s (bands at 76 k-points) on 4 vCPUs (AMD EPYC), summing to 26 s.", "Our DFT code, HSE06 single point with band energies (6 atoms, 64 k-points, bands at 3 k-points): 45 s on 16 vCPUs (AMD EPYC).", "Our DFT code, r²SCAN single point with band energies (6 atoms, 180 k-points, bands at 4 k-points): 11 s on 4 vCPUs (AMD EPYC).", "Our DFT code, r²SCAN DFPT Γ-point phonons, permittivity and Born charges with their ground state (6 atoms, 108 k-points, further k-points of its own for the field's response): 31 s on 16 vCPUs (AMD EPYC).", "pydefect, finite-size charge corrections, 17 runs: 2 to 3 s each on 4 vCPUs, summing to 35 s.", "Its runs, timed or not, include those on the perfect crystal, and the semilocal search for the defect's structures."]}}